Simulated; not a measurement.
{"formula": "Ag2HfBr6", "space_group": "R-3", "property": "relaxed structure and formation energy", "method": {"name": "r²SCAN+rVV10", "program": "dft"}, "notes": ["A learned potential took the relaxation's first steps, and DFT finished it. No distortion of lower symmetry was looked for, except any that an order of spins or orbitals brings, so the crystal may be unstable against one.", "The values with spin–orbit coupling rest on a further run, with no atom moved. All the others leave it out.", "The hull is built from a list of measured and predicted phases of these elements, in the same method. Most of those were relaxed by a learned potential and then loosely by DFT, which in a few left the potential's cell as it was.", "In our tests the cohesive energies of 22 transition metals missed by 0.4 eV per atom on average, and a compound carries its elements' errors in proportion.", "The formation energy is relative to fcc Ag, hcp Hf and solid Br₂.", "Our list of phases has no other structure of this formula, so none was compared.", "r²SCAN+rVV10 puts Cu's and Ag's filled d levels too high, so such a compound's gap is typically 1 to 2 eV too narrow, and can close.", "With spin–orbit coupling a gap in r²SCAN+rVV10 is usually too narrow, so it needn't be nearer the real one than the gap without."], "structure": {"cell": {"a": 6.863, "c": 18.431}, "sites": [["Ag", "6c", 0, 0, 0.1982], ["Hf", "3a", 0, 0, 0], ["Br", "18f", 0.0044, 0.375, 0.748]], "relaxed_in": "r²SCAN+rVV10", "before_relaxation": {"source": "a calculated one from the Alexandria database", "space_group": "R-3", "cell": {"a": 7.101, "c": 18.851}, "sites": [["Ag", "6c", 0, 0, 0.1965], ["Hf", "3a", 0, 0, 0], ["Br", "18f", 0.0201, 0.3756, 0.7473]]}}, "values": {"formation_energy_eV_per_atom": -1.061, "energy_above_hull_meV_per_atom": 5, "cohesive_energy_eV_per_atom": 3.5, "band_gap_eV": 2.76, "gap_is_direct": false, "least_direct_gap_eV": 2.86, "density_g_per_cm3": 5.79, "volume_Å3_per_atom": 27.84, "magnetic_order": "none", "formation_energy_with_spin_orbit_eV_per_atom": -1.055, "band_gap_with_spin_orbit_eV": 2.64, "least_direct_gap_with_spin_orbit_eV": 2.82, "dimensions_of_bonding": 3, "is_polar": false, "nearest_neighbours_Å": {"Hf–Br": 2.61, "Ag–Br": 2.74}, "neighbours": {"Ag": "6 Br (3 at 2.74 and 3 at 3.04 Å) [AgBr₆ octahedron, uneven bonds, angles 75 to 108°]", "Hf": "6 Br at 2.61 Å [HfBr₆ octahedron]", "Br": "1 Hf at 2.61 Å and 2 Ag at 2.74 and 3.04 Å"}, "shortest_distances_of_other_pairs_Å": {"Ag–Hf": 3.65}, "lowest_mixture_of_other_formulas": [{"formula": "HfBr4", "space_group": "P2/c", "share_of_atoms": 0.556, "formation_energy_eV_per_atom": -1.57, "structure_is_by_analogy": true}, {"formula": "AgBr", "space_group": "Fm-3m", "share_of_atoms": 0.444, "formation_energy_eV_per_atom": -0.436, "structure_is_from": "the Materials Project"}], "energy_above_that_mixture_meV_per_atom": 5}, "notes_on_the_results": {"notes": ["Through its 6 Br, Ag shares a face with 1 Hf, edges with 3 Ag, and corners with 3 Hf. Through its 6 Br, Hf shares faces with 2 Ag, and corners with 6 Ag.", "No moments survive from a start with parallel spins.", "The band gap is indirect, from a point near k = (0.28, −0.19, 0.05) to the zone-boundary point k = (0.5, 0, 0.5). The least direct gap lies at the zone-boundary point k = (0, 0.5, 1). Here k is in the reciprocal axes of the conventional cell."], "on_the_method": {"known_error": "On compounds with a large volume per atom in our tests, it missed measured formation enthalpies by 0.06 eV per atom and volumes by 1.7% on average. Its competing phases and elements may have used any of our builds. Put on one zero, their energies agreed within 0.13 meV per atom in nine of ten, but about one magnetic run in fifty ended in another state."}}, "run_times": {"relaxation_and_ground_state": ["The learned potential PET-MAD, first guess at the structure, which DFT may not use (9 atoms): 12 s on 4 vCPUs (AMD EPYC).", "r²SCAN+rVV10 single point, 3 runs (9 atoms): from 5 s (3×3×3 k-mesh) to 17 s (196 k-points) on 4 vCPUs (Intel Xeon), summing to 31 s.", "r²SCAN+rVV10 relaxation (9 atoms, 50 k-points, 6 steps): 17 s on 4 vCPUs (Intel Xeon).", "r²SCAN+rVV10 single point with band energies, 2 runs (9 atoms, 50 k-points): 10 s (bands at 15 k-points) and 14 s (bands at 41 k-points) on 4 vCPUs (Intel Xeon).", "r²SCAN+rVV10 single point with band energies (9 atoms, 50 k-points, bands at 62 k-points): 9 s on 16 vCPUs (Intel Xeon).", "r²SCAN+rVV10+SOC single point with band energies, 2 runs (9 atoms, 3×3×3 k-mesh): 5 s (bands at 9 k-points) and 6 s (with a search for the band edges over many further k-points) on 16 vCPUs (Intel Xeon).", "Together these used 11 vCPU-minutes."]}}